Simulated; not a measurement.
{"formula": "Cr5Ge3", "space_group": "I-4c2", "property": "relaxed structure and ground state", "method": {"name": "B3LYP", "program": "dft", "in_general": "The crystal is relaxed with density functional theory in a plane-wave PAW code, using B3LYP, a hybrid functional that was fitted to molecules, with a fifth of exact exchange, with spin. DFT starts from a learned potential's guess (PET-MAD or PET-OMat) where that lies near the starting structure, and from the starting structure too where the guess goes far. A few collinear magnetic orders are tried wherever a moment survives, and the relaxation keeps the starting symmetry unless such an order lowers it. All this is at 0 K, for perfectly ordered crystals, without zero-point energy, spin–orbit coupling, a Hubbard U or long-range dispersion forces. Here r²SCAN relaxes each crystal first and searches its magnetic orders. B3LYP then relaxes it again on a coarser k-mesh, and its energy is corrected to the usual mesh by the change that r²SCAN shows between the two. In HSE06, where we tested it, that leaves an error of about 2 meV per atom in an insulator, and up to 20 in a metal. Where both functionals give a crystal no moments and a gap of over 0.15 eV, and r²SCAN shows that the coarser mesh displaces its structure, that is corrected in the same way.", "caveats": ["In a magnetic alloy or element, B3LYP has several states of the d orbitals, and one of lower symmetry may lie below this one. In our tests in HSE06 one did in four of eight such metals, by 0.04 to 0.21 eV per atom."]}, "notes": ["In a magnetic alloy or element, B3LYP has several states of the d orbitals, and one of lower symmetry may lie below this one. In our tests in HSE06 one did in four of eight such metals, by 0.04 to 0.21 eV per atom.", "B3LYP began from r²SCAN's result, and ran on a coarser k-mesh. Its energy is corrected to the usual mesh by the change that r²SCAN shows between the two, which in a metal leaves it uncertain by 5 to 20 meV per atom."], "values": {"volume_Å3_per_atom": 16.3, "density_g_per_cm3": 6.08, "formation_energy_eV_per_atom": 0.06, "band_gap_eV": 0.0, "magnetic_order": "antiferromagnetic", "net_spin_moment_μB_per_formula_unit": 0.0, "largest_atomic_spin_moment_μB": 3.54}, "structure": {"cell": {"a": 10.12, "c": 5.094}, "sites": [["Cr", "4b", 0, 0, 0], ["Cr", "16i", 0.0769, 0.2673, 0.2295], ["Ge", "4d", 0, 0.5, 0], ["Ge", "8e", 0.3332, 0.3332, 0.25]], "relaxed_in": "B3LYP", "starting_structure": "a calculated one from the Materials Project", "before_relaxation": {"space_group": "I4/mcm", "cell": {"a": 9.321, "c": 4.717}, "sites": [["Cr", "4b", 0, 0.5, 0.25], ["Cr", "16k", 0.0782, 0.2351, 0], ["Ge", "4a", 0, 0, 0.25], ["Ge", "8h", 0.1666, 0.6666, 0]]}}, "notes_on_the_results": {"notes": ["Relaxed Cr₅Ge₃: space group I-4c2, 16 atoms in the primitive cell, 16.30 Å³ per atom, 6.08 g/cm³", "The crystal began in space group I4/mcm with 16 atoms in the primitive cell, and lost some of that symmetry.", "Neighbours: Cr1 has 10 Cr (2 at 2.55, 4 at 3.05 and 4 at 3.13 Å) and 4 Ge at 2.71 Å. Cr2 has 6 Ge at 2.67 to 2.98 Å and 6 Cr at 2.73 to 3.23 Å. Ge1 has 2 Ge at 2.55 Å and 8 Cr (4 at 2.74 and 4 at 2.84 Å). Ge2 has 10 Cr at 2.67 to 2.98 Å.", "Formation energy: 0.060 eV per atom, from antiferromagnetic bcc Cr (space group Im-3m) and Ge (space group Fd-3m).", "Magnetism: antiferromagnetic, with no net moment. Spins are opposed in all of the Cr1–Cr1 pairs at 2.55 Å and in all of the Cr2–Cr2 pairs at 2.73 Å. The moments within atomic spheres, whose radii are about 0.4 of each atom's shortest bond and so grow with it, are Cr1 ±3.42, Cr2 ±3.54 μB. This order is the lowest that a search in r²SCAN found from 83 collinear starts.", "r²SCAN had relaxed the crystal to 14.71 Å³ per atom.", "Band gap (B3LYP): none, so it is a metal."]}, "run_times": {"this_calculation": ["r²SCAN single point (16 atoms, 45 k-points, spin-polarised): 3.7 min on 4 vCPUs (Intel Xeon).", "r²SCAN single point, 3 runs (spin-polarised, light settings): from 3.0 min (16 atoms, 160 k-points) to 15 min (32 atoms, 80 k-points) on 16 vCPUs, summing to 22 min.", "r²SCAN relaxation, 11 runs (spin-polarised): from 13 s (16 atoms, 160 k-points, 2 steps) to 3.1 min (32 atoms, 75 k-points, 9 steps) on 16 vCPUs (AMD EPYC), summing to 13 min.", "r²SCAN single point, 10 runs (16 atoms, spin-polarised): from 18 s to 71 s (both of those: 160 k-points, light settings) on 4 vCPUs, summing to 5.5 min.", "r²SCAN single point, 78 runs (spin-polarised): from 8 s (16 atoms, 160 k-points, light settings) to 1.7 min (32 atoms, 216 k-points) on 16 vCPUs (AMD EPYC), summing to 33 min.", "r²SCAN single point, with its SCF unconverged, 2 runs (16 atoms, spin-polarised, light settings): 2.4 min (160 k-points) and 4.3 min (192 k-points) on 4 vCPUs (AMD EPYC).", "B3LYP single point, 2 runs (16 atoms, 45 k-points, spin-polarised): 8.9 to 11 min each on 16 vCPUs.", "B3LYP relaxation (16 atoms, 45 k-points, spin-polarised, 8 steps): 27 min on 16 vCPUs (AMD EPYC).", "Together these used 32 vCPU-hours."]}}